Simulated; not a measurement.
{"formula": "Ba3Lu4O9", "space_group": "R3", "property": "large polarons", "method": {"name": "r²SCAN, by Fröhlich's model and Feynman's solution of it, from the band masses, the Born charges and the vibrations at Γ", "program": "dft", "known_error": "In our tests on six simple semiconductors and halides, the electrons' coupling lay within 20% of the value that follows from measurements in five (listed by Devreese, arXiv:cond-mat/0004497) and was half of it in CuCl (whose measured phonon we took from memory), and holes, edges of d or f bands and compounds of Pb, Bi or Po weren't tested."}, "notes": ["r²SCAN puts lutetium's filled 4f level too high, which may make the holes too heavy. In our tests on 66 wide-gap oxides of Lu, their conductivity mass in r²SCAN was typically 1.5 times that on HSE06's bands, and in 20 it was over twice that.", "Masses are in electron masses, at the polar phonons' energy from each band edge, and α is the Fröhlich coupling. The model leaves out short-range forces, which can trap a carrier whatever its α.", "The remaining notes are on the crystal's structure and ground state.", "The gap in r²SCAN is typically 20 to 30% too narrow, by our tests."], "structure": {"cell": {"a": 5.999, "c": 24.866}, "sites": [["Ba", "3a", 0, 0, 0], ["Ba", "3a", 0, 0, 0.1617], ["Ba", "3a", 0, 0, 0.5829], ["Lu", "3a", 0, 0, 0.2987], ["Lu", "3a", 0, 0, 0.4234], ["Lu", "3a", 0, 0, 0.7373], ["Lu", "3a", 0, 0, 0.8623], ["O", "9b", 0.0009, 0.5413, 0.5808], ["O", "9b", 0.0137, 0.4429, 0.0247], ["O", "9b", 0.1133, 0.7645, 0.4684]], "relaxed_in": "r²SCAN", "starting_structure": "a calculated one from the Materials Project"}, "values": {"electron_frohlich_coupling": 2.81, "electron_polaron_binding_meV": 134, "electron_polaron_mass_m_e": 0.99, "hole_frohlich_coupling": 5.66, "hole_polaron_binding_meV": null, "hole_polaron_mass_m_e": null, "mean_longitudinal_polar_phonon_meV": 46}, "ground_state": {"method": "r²SCAN", "program": "dft", "energy_above_hull_meV_per_atom": 0, "magnetic_order": "none"}, "notes_on_the_results": {"notes": ["ε∞ is 4.02 and ε₀ is 27.9, and 1/ε∞ − 1/ε₀, as a mean over directions, is 0.211. The longitudinal polar modes that screen most lie between 10 and 75 meV. One mean stands for them only roughly.", "Electrons, at Γ: the conductivity mass is 0.54, and α uses ⟨√m⟩² = 0.53. Summed over the polar modes, α is 2.81, and with a mean phonon of 46 meV the length √(ħ/2mω) is 12.6 Å. The polaron is bound by 134 meV, and its mass is 0.99.", "Holes, at Γ: the conductivity mass is 2.4, and α uses ⟨√m⟩² = 2.2. Summed over the polar modes, α is 5.66, and with a mean phonon of 47 meV the length √(ħ/2mω) is 6.1 Å. The polaron is bound by 292 meV, and its mass is 21. With the band's anisotropy, the coupling adds to the polaron's mass, to first order, as α = 7.81 would in a round band. By direction and band, the masses run from about 0.56 to 5.1 or more, so one mass stands for them only roughly. The polaron's binding and mass count as no value, since so strongly coupled a carrier may well trap itself and hop, which a large polaron's model doesn't describe.", "Each band within 0.12 eV of an edge is calculated out to 0.4 Å⁻¹ from it, and interpolated smoothly between the calculated directions. The conductivity mass is from the carriers' mean squared speed in those bands, by Boltzmann's weights. Their kT is set to two fifths of the phonons' energy, so that a parabolic band's current would be carried at that energy.", "For the coupling and the range of masses, a band is taken as a parabola in each direction, which understates α and the polaron's mass where it flattens further out. Where it doesn't reach the phonons' energy, the parabola is fitted where it comes nearest to that, and is rough. In the coupling, a split-off band counts by its Boltzmann factor at 300 K, or is left out if it's over 0.04 eV away and flat in some direction. A polaron's mass is the conductivity mass times the factor that Feynman's whole solution gives for the ellipsoid that best fits its band."]}, "run_times": {"this_property": ["r²SCAN DFPT Γ-point phonons, permittivity and Born charges with their ground state (16 atoms, 49 k-points, 64-point k-mesh for the field's response in a reduced basis): 18 min on 16 vCPUs (Intel Xeon).", "r²SCAN single point with band energies (16 atoms, 49 k-points, bands at 77 k-points): 18 s on 16 vCPUs (Intel Xeon).", "Together these used 4.8 vCPU-hours."]}}